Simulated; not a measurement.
{"formula": "BaSrFe4O8", "space_group": "Imm2", "property": "magnetic ordering temperature, exchange couplings and magnons", "method": {"name": "r²SCAN linear response, with a classical Monte Carlo", "program": "The DFT code and UppASD 6.0.2", "known_error": "On insulators it came within a fifth of the measured ordering temperature for 10 of 16 in our first test, but within a quarter for only 3 of 11 in a second, where it gave 0.5 to 5 times the measured one."}, "notes": ["The spins are turned slightly, with all the electrons free to relax, and the energy is mapped on E = −Σ J e·e over pairs of unit vectors, so a positive J favours parallel spins.", "The magnons are from linear spin-wave theory without anisotropy.", "The response is on a k-mesh of 54 points, with 292 empty bands and a smearing of 0.05 eV.", "The response leaves out the U with which the crystal was relaxed.", "The Curie–Weiss temperature is much rougher than an ordering temperature, and can have the wrong sign where couplings compete.", "A coupling's neighbours are the number of such pairs that an atom of its first site has, on average.", "With the same couplings, quantum spins S would have mean-field and Curie–Weiss temperatures (S + 1)/S times as large as these classical ones.", "For Cr, Mn, Fe and Ni, r²SCAN's couplings are about 1.1 to 1.7 times too strong (judging by Alaei et al., arXiv:2504.15764). Classical spins order too low, which partly hides that in the temperature.", "The remaining notes are on the crystal's structure and ground state.", "In our tests on oxides, the gap in r²SCAN with a U missed measured ones by 0.5 eV on average, and was about as often too wide as too narrow.", "r²SCAN+U can choose the wrong magnetic order, or give one to a crystal that really has none."], "structure": {"cell": {"a": 8.416, "b": 9.423, "c": 5.293}, "sites": [["Ba", "2a", 0, 0, 0], ["Sr", "2b", 0, 0.5, 0.4371], ["Fe", "8e", 0.211, 0.3331, 0.9635], ["O", "4c", 0.1977, 0, 0.588], ["O", "4d", 0, 0.3281, 0.0652], ["O", "8e", 0.215, 0.335, 0.6099]], "relaxed_in": "r²SCAN+U (U = 2.5 eV on Fe)", "starting_structure": "a calculated one from the Open Quantum Materials Database"}, "values": {"neel_temperature_K": 947, "mean_field_temperature_K": 1530, "curie_weiss_temperature_K": -1470, "model_keeps_the_order": true, "magnon_bandwidth_meV": 175, "fastest_magnon_speed_km_per_s": 50, "mean_spins_with_what_they_induce_μB": {"Fe": 4.58}, "chief_couplings": [{"pair": "Fe–Fe", "distance_Å": 3.14, "neighbours": 3, "spins": "opposed", "J_meV": -88.1}, {"pair": "Fe–Fe", "distance_Å": 3.55, "neighbours": 1, "spins": "opposed", "J_meV": -121.4}, {"pair": "Fe–Fe", "distance_Å": 5.44, "neighbours": 2, "spins": "parallel", "J_meV": 1.7}, {"pair": "Fe–Fe", "distance_Å": 5.44, "neighbours": 2, "spins": "parallel", "J_meV": 0.5}]}, "ground_state": {"method": "r²SCAN+U", "program": "dft", "energy_above_hull_meV_per_atom": 0, "magnetic_order": "antiferromagnetic"}, "notes_on_the_results": {"notes": ["In this calculation it is an insulator.", "All of one atom's couplings add up to: Fe +396 meV. In such a sum each counts as positive where it favours this order. The model fades them out between 7 and 14 Å, and each sum is of the faded ones, though the chief couplings are given whole. In the model, parallel spins lie 388 meV per spin above this order, with the structure held.", "In the model this order is stable against every small turn, so no spiral, canting or other order lies lower."]}, "run_times": {"this_property": ["r²SCAN single point (28 atoms, 54 k-points, spin-polarised, light settings): 27 s on 16 vCPUs (Intel Xeon).", "r²SCAN single point with exchange couplings (28 atoms, 54 k-points, spin-polarised): 34 min on 16 vCPUs (Intel Xeon).", "UppASD, classical Heisenberg Monte Carlo temperature scan with the model's ground state and spin waves (8 spins and 880 couplings per cell, supercells of some thousands of spins): 23 s on 16 vCPUs (AMD EPYC).", "Together these used 9.4 vCPU-hours."]}}